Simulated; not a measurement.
{"formula": "RbCoTiS3", "space_group": "P2_1/m", "property": "band gap", "method": {"name": "HSE06, without phonons or spin–orbit coupling", "program": "dft", "known_error": "In our tests on 44 magnetic insulators of 3d metals, HSE06 missed the measured gap, mostly an edge of absorption, by 0.7 eV on average, and was usually too wide."}, "notes": ["HSE06 can open a false gap in a magnetic chalcogenide, pnictide or intermetallic compound of V, Cr, Fe, Co or Ni that is really a metal, or make a real gap far too wide: in one of our tests three times the measured one.", "Coordinates of k are in the reciprocal axes of the conventional cell.", "The remaining notes are on the crystal's structure and ground state.", "r²SCAN's large moments can open a gap in a chalcogenide or pnictide of Fe, Co or Ni that is really a metal, as FeSe is, though a real gap may also be over twice as wide.", "r²SCAN can choose the wrong magnetic order, or give one to a crystal that really has none.", "r²SCAN puts the magnetic metals Cr, Fe and Co too low in energy beside many of their compounds, so this crystal's energy above the hull may be too high."], "structure": {"cell": {"a": 8.586, "b": 3.585, "c": 9.344, "beta": 115.17}, "sites": [["Rb", "2e", 0.2372, 0.25, 0.2536], ["Co", "2e", 0.0787, 0.25, 0.611], ["Ti", "2e", 0.6872, 0.25, 0.1586], ["S", "2e", 0.1278, 0.25, 0.8652], ["S", "2e", 0.5216, 0.25, 0.8628], ["S", "2e", 0.7857, 0.25, 0.4427]], "relaxed_in": "r²SCAN", "starting_structure": "a calculated one from the Alexandria database"}, "values": {"band_gap_eV": 0.89, "gap_type": "indirect", "valence_top_at": "Γ", "conduction_bottom_at": "zone-boundary point k = (0, 0, 0.5)", "least_direct_gap_eV": 1.0, "least_direct_gap_at": "Γ"}, "ground_state": {"method": "r²SCAN", "program": "dft", "energy_above_hull_meV_per_atom": 1, "band_gap_eV": 0.38, "magnetic_order": "antiferromagnetic"}, "notes_on_the_results": {"notes": ["The remaining notes are on the crystal's structure and ground state.", "Against the structure on which the magnetic orders were first compared, the lowest one's relaxation shifts atoms by up to 0.09 Å."]}, "run_times": {"this_property": ["HSE06 single point with band energies, 2 runs (12 atoms, 36 k-points, bands at 6 k-points, spin-polarised): 63 s to 1.8 min each on 16 vCPUs (Intel Xeon).", "PBEsol+U single point, 2 runs (12 atoms, 12 k-points, spin-polarised): 10 to 14 s each on 4 vCPUs (Intel Xeon).", "PBEsol+U search for the lowest filling of the orbitals (12 atoms, 12 k-points, spin-polarised, light settings): 56 s on 4 vCPUs (Intel Xeon).", "Together these used 51 vCPU-minutes."]}}